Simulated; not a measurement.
{"formula": "K2Mn3(HPO3)4", "space_group": "R-3m", "property": "refractive index and optical absorption", "method": {"name": "r²SCAN+U by independent particles, moved to HSE06's gap, without excitons, local fields, phonons or spin–orbit coupling", "program": "dft", "known_error": "We have no test on magnets, and in our tests on 54 other crystals with direct gaps over 1.2 eV, it missed the refractive index measured below the gap by 3% on average."}, "notes": ["In a magnet one shift for all transitions is crude, and those within an ion's own shell, which colour many such crystals, are missing.", "The onsets share the error of HSE06's gap. We have no test on such salts of divalent manganese, and in our tests on ten ionic halides without moments, to which it gave 4 to 6 eV, HSE06 was 1.1 to 2.6 eV narrower than the measured band gap.", "The remaining notes are on the crystal's structure and ground state.", "In our tests on oxides of divalent Mn or Ni, the gap in r²SCAN with a U was mostly too narrow, by up to 1.8 eV.", "r²SCAN+U can choose the wrong magnetic order, or give one to a crystal that really has none."], "values": {"refractive_index_at_long_wavelengths": 1.66, "electronic_permittivity": 2.75, "refractive_index_at_589_nm": 1.67, "refractive_index_at_589_nm_by_polarisation": {"across c": 1.68, "along c": 1.67}, "birefringence_at_long_wavelengths": 0.012, "birefringence_at_589_nm": 0.012, "abbe_number": 61, "onset_of_direct_absorption_at_1_per_μm_eV": 6.2, "onset_above_band_gap_eV": 0.35, "onset_of_direct_absorption_at_10_per_μm_eV": 7.19, "direct_absorption_at_589_nm_per_μm": 0, "efficiency_of_an_ideal_solar_cell_0.5_μm_thick_by_direct_absorption_percent": 0.0}, "structure": {"cell": {"a": 5.452, "c": 35.162}, "sites": [["K", "6c", 0, 0, 0.1868], ["Mn", "3a", 0, 0, 0], ["Mn", "6c", 0, 0, 0.0847], ["H", "6c", 0, 0, 0.3438], ["H", "6c", 0, 0, 0.4019], ["P", "6c", 0, 0, 0.304], ["P", "6c", 0, 0, 0.4417], ["O", "18h", 0.1547, 0.8453, 0.5455], ["O", "18h", 0.1564, 0.8436, 0.7077]], "relaxed_in": "r²SCAN+U (U = 1.7 eV on Mn)", "starting_structure": "a measured one from the Crystallography Open Database"}, "ground_state": {"method": "r²SCAN+U", "program": "dft", "energy_above_hull_meV_per_atom": 0, "magnetic_order": "antiferromagnetic"}, "notes_on_the_results": {"notes": ["Every transition is moved up by 1.09 eV, which makes the least direct gap 5.85 eV, as in HSE06. That is also its band gap.", "The transition across r²SCAN+U's least direct gap is forbidden or nearly so: its Kane energy 2|p|²/m is under 0.01 eV. The first transition at that point whose mean Kane energy is 1 eV or more lies 1.90 eV higher.", "Direct absorption that is under 1 per μm, but can still matter in a thick piece, begins at the least direct gap of 5.85 eV.", "Some polarisation reaches 1 per μm at 6.19 eV, and at 6.42 eV all of them do, a spread of 0.23 eV. By axis, it is first reached at 6.21 eV across c and 6.19 eV along c. In between, the strongest absorption falls back to 0.98 per μm, at 6.40 eV.", "Up to 13 eV, the mean ε₂, smoothed, has peaks of 3.2 at 10.7 eV and 2.8 at 11.9 eV."]}, "run_times": {"this_property": ["HSE06 single point with band energies (50 atoms, 12 k-points, bands at 7 k-points, spin-polarised): 66 s on 32 vCPUs (AMD EPYC).", "r²SCAN+U single point with independent-particle optics, 2 runs (50 atoms, 100 k-points, spin-polarised): 87 s (1 k-point for the optics, 118 empty bands) and 65 min (166 empty bands) on 16 vCPUs (AMD EPYC).", "Together these used 18 vCPU-hours."]}}